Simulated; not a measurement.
{"material": "amorphous SiO₂/largely crystalline HfO₂ with an oxide layer of 50% Cs and 50% Gd", "family": "dipole layers between amorphous silica and largely crystalline hafnia", "design": {"dopant": "Gd", "codopant": "Cs", "share": 50}, "added_cations_1e14_per_cm2": {"Cs": 3.63, "Gd": 3.63}, "method": "Learned potentials made this structure. NEP89 quenched the two films, and PET-MAD relaxed them, and then, with every mass set to 25 u, melted the middle of the stack at 5000 K, held it at 3200 K for 4.5 ps, cooled it to 1400 K in 9 ps and then to 100 K, and relaxed it. r²SCAN in VASP at 420 eV (PAW, Γ point, dipole correction) then relaxed it for up to 12 steps, towards 0.12 eV/Å. Atoms tagged 0 stayed where the potentials put them, and those tagged 2 moved as one body. A threshold shift is the vacuum step of a blank, which is the same stack with a layer of HfO₂, less this stack's. The learned potential is poor for open 4f shells, so it melted Y in place of Gd, and only the DFT relaxation tells the two apart. There Gd is trivalent, with its 4f electrons held in the core, so their levels are left out of the gap. Our DFT code has no PAW file of Eu, Gd or Yb with 4f in the core, so VASP calculated these cells. The undoped ones are our DFT code's.", "check_against_measurements": "This method missed its check: for six elements, differences between mean shifts were 0.32 V off, where 0.25 was allowed and predicting no change gives 0.44. That supports a large change's direction, and not its size. The other quantities are unchecked. No measured shift was compared for Cs. Measured with Gd alone, in other stacks: about −0.35 V from a cap of unknown dose, though +0.11 V without the gate's silicon overlayer (Caraveo-Frescas et al., Applied Physics Letters, 2012).", "limits": "There is no silicon channel, gate metal or fixed charge, and the layer was put at the interface by hand. The potentials have no explicit long-range electrostatics. PET-MAD's energies favour large dipoles more than r²SCAN's do, so it probably exaggerates differences between layers. The slab's free faces can set its gap. The melt's height is fixed by an assumed volume for each oxide, which the added thickness mostly repeats.", "note": "This is one small glass. Its step scatters from glass to glass by 0.6 to 1.2 V, depending on the layer, so only the mean of many is a prediction. A state's shares are of its weight inside VASP's PAW spheres, and another division would give other shares.", "zero_of_the_shifts": "The blank only adds HfO₂ to HfO₂, which should shift nothing, yet its vacuum step lies 0.26 ± 0.05 V from that of the stack with no layer, for an unknown cause. So the zero of these shifts is unsure by about that much, and those from the blank were mostly more negative than the measured ones.", "threshold_shift_of_all_cells_V": {"mean": -1.103, "standard_error": 0.09, "cells": 126, "mean_from_the_stack_with_no_layer": -0.842}, "r2SCAN": {"vacuum_step_hafnia_less_silica_eV": -1.424, "slab_gap_eV": 3.743, "highest_filled_state_shares": {"Si": 0.01, "O": 0.95, "Hf": 0.01, "Cs": 0.03, "Gd": 0.0}, "lowest_empty_state_shares": {"Si": 0.0, "O": 0.15, "Hf": 0.85, "Cs": 0.0, "Gd": 0.0}, "threshold_shift_V": 0.462, "largest_force_left_eV_per_angstrom": 0.099, "dopants": {"Cs": {"effective_coordination_number": 5.62, "oxygen_bond_angstrom": 3.039, "share_of_its_oxygens_on_Si": 0.63, "share_of_its_oxygens_on_Hf": 0.37}, "Gd": {"effective_coordination_number": 4.83, "oxygen_bond_angstrom": 2.228, "share_of_its_oxygens_on_Si": 0.17, "share_of_its_oxygens_on_Hf": 0.83}}, "Si_O_Si_bridges": 45, "oxygens_on_one_Si": 6, "O_O_bonds": 0}, "structure_from_the_learned_potentials": {"cell_angstrom": [10.5, 10.5, 30.0], "elements": "Si O Si O O Si Si O Si O O O O Si O Si O O O O Si O Si O O Si Si Si O O O O Si O O Si O O O Si O O O Si O Si O O O O O O O Si Si O O O O O O O Si Si Si O Si O O Si O O Hf Hf Hf Hf Hf O O O Hf Hf O Hf Hf O O O O O O Hf O O O O O O Hf Hf O Hf O O O O O O Hf O O O Hf O Hf O Hf Hf O O O O O Hf O Hf O O O O O Hf Hf O Hf Hf O O O O O O O O Cs Cs O Gd Gd O Gd O O O Gd O Cs O Cs O", "tags": "1111001010010000000001011110000101010010101000101011001100011111111100112221222221112211211212121111121211121212221211212212121212211221211121221111111111111111", "positions_angstrom": [[7.072, 4.756, 9.238], [5.701, 1.851, 11.83], [2.543, 1.904, 10.931], [3.143, 0.986, 12.145], [0.617, 8.298, 5.92], [5.634, 7.336, 8.6], [5.744, 3.469, 11.65], [6.863, 6.361, 9.05], [9.159, 9.85, 11.313], [8.092, 10.269, 7.996], [0.619, 5.64, 6.056], [4.837, 7.811, 9.891], [3.835, 1.949, 5.43], [0.667, 4.243, 6.886], [4.625, 6.351, 7.774], [8.202, 0.136, 6.402], [4.425, 3.103, 7.671], [7.179, 9.641, 5.59], [0.771, 4.534, 8.484], [8.822, 2.155, 8.63], [4.677, 1.736, 8.509], [5.872, 4.047, 10.108], [8.435, 2.931, 7.263], [2.671, 9.424, 9.726], [7.156, 3.938, 12.398], [2.116, 6.79, 12.035], [4.744, 0.598, 12.343], [1.352, 7.004, 6.516], [7.817, 1.752, 6.279], [5.42, 7.312, 5.428], [9.778, 3.491, 6.563], [0.107, 9.67, 10.556], [3.579, 0.453, 6.072], [9.746, 3.465, 12.109], [2.006, 3.444, 6.453], [3.866, 8.842, 10.648], [9.753, 10.49, 5.921], [1.272, 7.04, 8.149], [3.131, 8.055, 11.856], [5.799, 8.831, 5.994], [4.918, 9.925, 11.206], [2.869, 7.014, 5.967], [0.312, 1.972, 13.978], [7.788, 0.97, 9.044], [6.238, 1.427, 8.833], [0.658, 9.84, 6.418], [8.376, 4.488, 10.146], [2.009, 0.063, 5.863], [10.096, 6.435, 9.975], [0.725, 9.852, 8.026], [8.159, 0.38, 10.5], [9.2, 10.158, 12.844], [3.978, 0.544, 7.65], [3.627, 3.347, 6.275], [9.682, 7.046, 11.402], [1.439, 1.226, 9.943], [5.976, 8.555, 7.587], [4.214, 4.76, 5.676], [7.401, 4.099, 7.786], [0.562, 7.322, 12.252], [8.646, 8.267, 11.196], [3.816, 2.087, 9.897], [8.55, 4.444, 11.743], [0.982, 5.944, 9.315], [0.599, 3.198, 12.98], [2.627, 6.196, 13.46], [1.235, 10.166, 9.527], [8.834, 5.954, 12.275], [4.566, 9.791, 5.512], [4.319, 6.324, 6.172], [1.769, 3.063, 11.814], [2.047, 5.962, 10.583], [6.831, 4.401, 23.04], [9.418, 2.648, 24.139], [4.168, 9.65, 24.131], [0.894, 4.592, 19.105], [9.42, 9.647, 24.136], [8.271, 0.901, 24.564], [5.422, 6.148, 22.556], [2.7, 6.15, 22.751], [1.584, 4.401, 23.042], [4.922, 6.188, 20.382], [1.74, 4.224, 20.957], [6.039, 2.66, 20.088], [9.417, 6.146, 24.138], [5.462, 4.403, 24.515], [7.222, 1.302, 20.942], [9.788, 0.583, 20.206], [0.211, 7.902, 24.505], [9.994, 7.276, 15.736], [5.877, 4.755, 16.004], [1.584, 7.901, 23.035], [4.495, 1.196, 20.272], [8.27, 4.401, 24.566], [2.833, 9.872, 18.798], [0.211, 4.396, 24.512], [6.589, 7.241, 20.788], [8.603, 3.309, 16.232], [0.044, 3.016, 15.829], [9.116, 2.491, 20.496], [1.984, 0.858, 20.916], [6.833, 7.895, 23.036], [7.81, 2.935, 19.02], [2.697, 2.652, 22.755], [0.062, 2.715, 19.112], [3.17, 4.681, 16.013], [8.191, 5.768, 18.274], [0.173, 2.643, 22.556], [2.987, 2.715, 20.545], [7.952, 6.146, 22.745], [5.578, 5.622, 18.591], [5.418, 2.658, 22.555], [6.834, 0.9, 23.037], [2.697, 9.651, 22.743], [10.232, 9.185, 20.538], [5.46, 0.902, 24.504], [4.074, 4.474, 17.777], [3.527, 9.905, 20.62], [8.271, 7.893, 24.564], [8.951, 7.82, 20.11], [7.947, 2.652, 22.75], [3.021, 7.904, 24.562], [2.625, 3.063, 18.61], [4.168, 2.652, 24.141], [0.296, 9.17, 18.558], [1.582, 0.9, 23.037], [1.562, 8.355, 20.864], [3.021, 0.899, 24.562], [3.99, 7.96, 20.108], [0.17, 9.652, 22.551], [5.462, 7.901, 24.508], [2.216, 7.747, 18.711], [7.23, 4.173, 17.391], [3.02, 4.404, 24.572], [4.169, 6.151, 24.141], [8.183, 5.967, 20.304], [5.42, 9.646, 22.548], [2.394, 7.616, 16.792], [0.651, 4.525, 17.009], [6.897, 4.434, 20.954], [0.177, 6.146, 22.558], [9.625, 4.573, 20.463], [0.211, 0.895, 24.51], [7.944, 9.648, 22.754], [7.289, 8.163, 13.84], [7.666, 1.541, 14.108], [4.577, 4.107, 12.516], [1.001, 0.819, 18.567], [4.409, 5.065, 14.37], [0.716, 4.334, 14.173], [9.483, 7.529, 17.704], [4.456, 4.04, 20.46], [2.949, 5.758, 18.953], [0.803, 1.395, 16.575], [1.304, 6.131, 15.507], [0.514, 6.55, 18.807], [4.166, 0.635, 16.437], [5.509, 2.982, 18.049], [1.206, 9.78, 14.207], [5.109, 0.12, 13.796]]}, "structure_after_r2SCAN": {"cell_angstrom": [10.5, 10.5, 30.0], "elements": "Si O Si O O Si Si O Si O O O O Si O Si O O O O Si O Si O O Si Si Si O O O O Si O O Si O O O Si O O O Si O Si O O O O O O O Si Si O O O O O O O Si Si Si O Si O O Si O O Hf Hf Hf Hf Hf O O O Hf Hf O Hf Hf O O O O O O Hf O O O O O O Hf Hf O Hf O O O O O O Hf O O O Hf O Hf O Hf Hf O O O O O Hf O Hf O O O O O Hf Hf O Hf Hf O O O O O O O O Cs Cs O Gd Gd O Gd O O O Gd O Cs O Cs O", "tags": "1111001010010000000001011110000101010010101000101011001100011111111100112221222221112211211212121111121211121212221211212212121212211221211121221111111111111111", "positions_angstrom": [[7.062, 4.761, 9.22], [5.779, 1.83, 11.759], [2.576, 1.92, 10.894], [3.202, 1.051, 12.135], [0.617, 8.298, 5.92], [5.634, 7.336, 8.6], [5.746, 3.445, 11.598], [6.863, 6.361, 9.05], [9.158, 9.843, 11.312], [8.092, 10.269, 7.996], [0.619, 5.64, 6.056], [4.83, 7.782, 9.895], [3.835, 1.949, 5.43], [0.667, 4.243, 6.886], [4.625, 6.351, 7.774], [8.202, 0.136, 6.402], [4.425, 3.103, 7.671], [7.179, 9.641, 5.59], [0.771, 4.534, 8.484], [8.822, 2.155, 8.63], [4.677, 1.736, 8.509], [5.86, 4.045, 10.07], [8.435, 2.931, 7.263], [2.658, 9.379, 9.64], [7.131, 3.972, 12.366], [2.131, 6.828, 11.967], [4.798, 0.592, 12.248], [1.352, 7.004, 6.516], [7.817, 1.752, 6.279], [5.42, 7.312, 5.428], [9.778, 3.491, 6.563], [0.111, 9.675, 10.558], [3.579, 0.453, 6.072], [9.74, 3.476, 12.014], [2.006, 3.444, 6.453], [3.856, 8.856, 10.579], [9.753, 10.49, 5.921], [1.272, 7.04, 8.149], [3.104, 8.128, 11.809], [5.799, 8.831, 5.994], [4.895, 9.986, 11.045], [2.869, 7.014, 5.967], [0.358, 1.968, 13.791], [7.788, 0.97, 9.044], [6.238, 1.427, 8.833], [0.658, 9.84, 6.418], [8.363, 4.499, 10.121], [2.009, 0.063, 5.863], [10.096, 6.422, 9.972], [0.725, 9.852, 8.026], [8.164, 0.37, 10.495], [9.2, 10.132, 12.848], [3.978, 0.544, 7.65], [3.627, 3.347, 6.275], [9.683, 7.046, 11.391], [1.486, 1.199, 9.926], [5.976, 8.555, 7.587], [4.214, 4.76, 5.676], [7.401, 4.099, 7.786], [0.574, 7.32, 12.218], [8.644, 8.263, 11.187], [3.846, 2.102, 9.883], [8.535, 4.457, 11.71], [0.981, 5.943, 9.302], [0.624, 3.218, 12.827], [2.698, 6.214, 13.345], [1.236, 10.152, 9.517], [8.83, 5.956, 12.26], [4.566, 9.791, 5.512], [4.319, 6.324, 6.172], [1.78, 3.115, 11.668], [2.074, 5.989, 10.536], [6.975, 4.41, 22.711], [9.562, 2.656, 23.81], [4.312, 9.659, 23.803], [1.002, 4.617, 18.848], [9.564, 9.656, 23.807], [8.415, 0.91, 24.235], [5.566, 6.157, 22.227], [2.844, 6.159, 22.422], [1.728, 4.41, 22.714], [5.078, 6.209, 20.08], [1.898, 4.216, 20.658], [6.19, 2.658, 19.787], [9.561, 6.155, 23.809], [5.606, 4.412, 24.186], [7.359, 1.302, 20.642], [9.931, 0.614, 19.941], [0.356, 7.912, 24.176], [10.11, 7.329, 15.475], [6.173, 4.857, 15.688], [1.728, 7.91, 22.706], [4.646, 1.204, 19.969], [8.414, 4.41, 24.238], [3.005, 9.866, 18.506], [0.355, 4.405, 24.184], [6.74, 7.261, 20.468], [8.742, 3.35, 16.043], [0.143, 3.022, 15.616], [9.257, 2.508, 20.195], [2.148, 0.871, 20.62], [6.977, 7.904, 22.708], [7.942, 2.954, 18.754], [2.841, 2.662, 22.426], [0.176, 2.75, 18.819], [3.398, 4.658, 15.808], [8.339, 5.81, 18.041], [0.317, 2.652, 22.228], [3.152, 2.713, 20.274], [8.096, 6.155, 22.416], [5.718, 5.63, 18.3], [5.563, 2.668, 22.227], [6.979, 0.909, 22.708], [2.841, 9.66, 22.415], [10.404, 9.222, 20.24], [5.604, 0.911, 24.175], [4.174, 4.452, 17.605], [3.691, 9.902, 20.316], [8.415, 7.902, 24.235], [9.172, 7.8, 19.932], [8.091, 2.661, 22.421], [3.165, 7.913, 24.233], [2.753, 3.036, 18.353], [4.312, 2.661, 23.812], [0.449, 9.188, 18.286], [1.726, 0.909, 22.708], [1.728, 8.38, 20.552], [3.165, 0.908, 24.234], [4.16, 7.975, 19.811], [0.314, 9.66, 22.222], [5.606, 7.91, 24.179], [2.377, 7.765, 18.417], [7.352, 4.247, 17.144], [3.164, 4.413, 24.243], [4.314, 6.16, 23.812], [8.342, 5.99, 20.053], [5.564, 9.655, 22.22], [2.634, 7.648, 16.525], [0.844, 4.479, 16.782], [7.036, 4.452, 20.651], [0.321, 6.155, 22.229], [9.78, 4.598, 20.172], [0.355, 0.904, 24.182], [8.088, 9.657, 22.426], [7.384, 8.14, 13.921], [7.695, 1.54, 14.056], [4.538, 4.022, 12.445], [1.172, 0.855, 18.297], [4.617, 5.224, 14.18], [0.764, 4.351, 14.007], [9.548, 7.614, 17.433], [4.602, 4.045, 20.104], [3.075, 5.778, 18.721], [0.905, 1.379, 16.299], [1.429, 6.139, 15.34], [0.674, 6.572, 18.402], [4.198, 0.799, 16.165], [5.658, 3.016, 17.756], [1.288, 9.786, 14.087], [5.202, 0.031, 13.66]]}, "run_times": ["melt and quench of 2 cells with the learned potential PET-MAD, 64 runs (160 atoms): 2,176 to 5,678 s each on 4 vCPUs (AMD EPYC, Intel Xeon).", "r²SCAN relaxation in VASP, 126 runs (160 atoms): 1,190 to 7,216 s each on 16 vCPUs (AMD EPYC, Intel Xeon).", "HSE06 single point in VASP, 4 runs (160 atoms): 1,273 to 1,780 s each on 16 vCPUs (AMD EPYC, Intel Xeon)."]}